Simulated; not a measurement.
{"formula": "Mn3(AsO4)2", "space_group": "P2_1/c", "property": "magnetic ordering temperature, exchange couplings and magnons", "method": {"name": "r²SCAN+U (U = 1.7 eV on Mn) fit to collinear orders' energies, with a classical Monte Carlo", "program": "The DFT code and UppASD 6.0.2", "known_error": "On oxides and fluorides with a U it was mostly too low, and came within a quarter of the measured ordering temperature for 7 of 9 in our first test but only 1 of 11 in a second, where it gave 0.1 to 2 times the measured one, and it was far too high for a ferromagnetic iodide."}, "notes": ["These values belong to the calculated collinear order, which may well not be the real one, and another order would have others.", "The couplings are from the energies of collinear orders, with the relaxed crystal held. 45 runs were made, in cells of up to 52 atoms. The k-meshes have 16 to 30 points.", "The model leaves out anisotropy, which can hold a collinear order against a small gain.", "The Curie–Weiss temperature is much rougher than an ordering temperature, and can have the wrong sign where couplings compete.", "A coupling's neighbours are the number of such pairs that an atom of its first site has, on average.", "With the same couplings, quantum spins S would have mean-field and Curie–Weiss temperatures (S + 1)/S times as large as these classical ones.", "With a U the couplings and magnons may still be too strong. Classical spins order too low, which can hide that in the temperature.", "An element's sites are numbered as they come in the structure.", "The remaining notes are on the crystal's structure and ground state.", "In our tests on oxides of divalent Mn or Ni, the gap in r²SCAN with a U was mostly too narrow, by up to 1.8 eV.", "r²SCAN+U can choose the wrong magnetic order, or give one to a crystal that really has none."], "caution": "Some of these results are doubtful; see the notes after them.", "structure": {"cell": {"a": 5.458, "b": 6.85, "c": 10.127, "beta": 115.96}, "sites": [["Mn", "2a", 0, 0, 0], ["Mn", "4e", 0.2745, 0.1477, 0.3773], ["As", "4e", 0.3476, 0.6582, 0.3052], ["O", "4e", 0.1174, 0.6997, 0.1302], ["O", "4e", 0.232, 0.0322, 0.8688], ["O", "4e", 0.3383, 0.1188, 0.1862], ["O", "4e", 0.3782, 0.6528, 0.9187]], "relaxed_in": "r²SCAN+U (U = 1.7 eV on Mn)", "starting_structure": "a measured one from the Crystallography Open Database"}, "values": {"curie_temperature_K": null, "mean_field_temperature_K": null, "curie_weiss_temperature_K": -45, "model_keeps_the_order": false, "magnon_bandwidth_meV": null, "mean_spins_with_what_they_induce_μB": {"Mn1": 5.0, "Mn2": 5.0}, "chief_couplings": [{"pair": "Mn2–Mn2", "distance_Å": 3.31, "neighbours": 1, "spins": "parallel", "J_meV": 1.09}, {"pair": "Mn2–Mn2", "distance_Å": 4.54, "neighbours": 2, "spins": "parallel", "J_meV": -0.38}, {"pair": "Mn2–Mn2", "distance_Å": 5.08, "neighbours": 1, "spins": "parallel", "J_meV": 0.02}, {"pair": "Mn2–Mn2", "distance_Å": 5.25, "neighbours": 2, "spins": "parallel", "J_meV": -0.03}, {"pair": "Mn2–Mn2", "distance_Å": 5.46, "neighbours": 2, "spins": "parallel", "J_meV": -0.16}, {"pair": "Mn2–Mn2", "distance_Å": 5.48, "neighbours": 2, "spins": "parallel", "J_meV": -0.56}, {"pair": "Mn2–Mn2", "distance_Å": 5.49, "neighbours": 1, "spins": "parallel", "J_meV": -0.65}, {"pair": "Mn2–Mn2", "distance_Å": 5.76, "neighbours": 2, "spins": "parallel", "J_meV": -0.05}, {"pair": "Mn2–Mn2", "distance_Å": 6.85, "neighbours": 2, "spins": "parallel", "J_meV": -0.48}, {"pair": "Mn1–Mn2", "distance_Å": 3.35, "neighbours": 2, "spins": "opposed", "J_meV": -3.04}, {"pair": "Mn1–Mn2", "distance_Å": 3.59, "neighbours": 2, "spins": "opposed", "J_meV": -2.34}, {"pair": "Mn1–Mn2", "distance_Å": 4.33, "neighbours": 2, "spins": "opposed", "J_meV": -0.09}, {"pair": "Mn1–Mn2", "distance_Å": 5.01, "neighbours": 2, "spins": "opposed", "J_meV": 0.03}, {"pair": "Mn1–Mn2", "distance_Å": 5.71, "neighbours": 2, "spins": "opposed", "J_meV": -0.09}, {"pair": "Mn1–Mn2", "distance_Å": 5.88, "neighbours": 2, "spins": "opposed", "J_meV": -0.02}, {"pair": "Mn1–Mn2", "distance_Å": 6.38, "neighbours": 2, "spins": "opposed", "J_meV": -0.78}, {"pair": "Mn1–Mn2", "distance_Å": 6.78, "neighbours": 2, "spins": "opposed", "J_meV": -0.26}, {"pair": "Mn1–Mn1", "distance_Å": 5.46, "neighbours": 2, "spins": "parallel", "J_meV": -0.2}, {"pair": "Mn1–Mn1", "distance_Å": 6.11, "neighbours": 4, "spins": "parallel", "J_meV": -0.38}, {"pair": "Mn1–Mn1", "distance_Å": 6.55, "neighbours": 4, "spins": "parallel", "J_meV": -0.17}]}, "ground_state": {"method": "r²SCAN+U", "program": "dft", "energy_above_hull_meV_per_atom": 0, "magnetic_order": "ferrimagnetic", "kind_of_order_is_decided_in_this_method": false}, "notes_on_the_results": {"notes": ["They are fitted to E = −Σ J e·e over pairs of unit vectors, so a positive J favours parallel spins. There are 25 couplings, out to 7.4 Å, which take in those of longer bonds. Of the couplings, 5 are too small to tell from none, and taken as none. The fit has no separate term for one bond within that reach. The fit misses the energies by 0.01 meV per spin, where those energies span 8.9 meV per spin.", "All of one atom's couplings add up to: Mn1 +10.6, Mn2 +3.72 meV. In such a sum each counts as positive where it favours this order. In the model, parallel spins lie 8.8 meV per spin above this order, with the structure held.", "Cooled in UppASD, the model ends in a spiral or canted state, 0.33 meV per spin below this order. That gain is 10.0% of the cooled state's energy. In that state the Mn1–Mn2 pairs at 3.59 Å that are opposed in this order have a mean cosine of −0.38, and the Mn1–Mn2 pairs at 6.38 Å that are opposed in this order have a mean cosine of +0.24.", "In a classical Monte Carlo (UppASD) the cooled state orders at 6.4 K, against 26 K in mean field. Since that state isn't the collinear order that was calculated, neither of its temperatures is given as a value. In a ferrimagnet the Curie–Weiss temperature describes only the susceptibility far above the transition, and says little about the transition itself.", "The remaining notes are on the crystal's structure and ground state.", "The magnetic order is undecided, since the lowest states are too close to rank with confidence.", "The gap depends on the order: in r²SCAN+U and on the same k-points, another state, with opposed spins and no net moment, has a gap that is 0.21 eV wider."]}, "run_times": {"this_property": ["r²SCAN+U single point, 45 runs (spin-polarised): from 8 s (26 atoms, 30 k-points) to 33 s (52 atoms, 20 k-points) on 16 vCPUs (AMD EPYC), summing to 16 min.", "UppASD, classical Heisenberg Monte Carlo temperature scan with the model's ground state (6 spins and 72 couplings per cell, supercells of some thousands of spins): 61 s on 16 vCPUs (AMD EPYC).", "Together these used 4.4 vCPU-hours."]}}